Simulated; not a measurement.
{"formula": "LaCuAl2", "space_group": "Cmcm", "property": "electric field gradients and quadrupole couplings", "method": {"name": "r²SCAN", "program": "dft", "known_error": "In our tests on 74 crystals, 83 quadrupole couplings of various elements lay typically 10% from the measured ones, and within 25% four times in five, though small ones can be far off."}, "notes": ["The gradients are for atoms at rest. Vzz is the tensor's principal value of largest size. A coupling is the size of eQVzz/h, for the isotope's tabulated quadrupole moment Q (Stone, IAEA, INDC(NDS)-0833, 2021). A site's number counts its element's sites in the structure's order."], "caution": "Some of these results are doubtful; see the notes after them.", "structure": {"cell": {"a": 4.311, "b": 17.874, "c": 4.365}, "sites": [["La", "4c", 0, 0.1103, 0.25], ["Cu", "4c", 0, 0.3227, 0.25], ["Al", "4c", 0, 0.46, 0.25], ["Al", "4c", 0, 0.7503, 0.25]], "relaxed_in": "r²SCAN", "starting_structure": "a calculated one from the Alexandria database"}, "values": {"sites": {"La": {"Vzz_1e21_V_per_m2": 5.96, "asymmetry": 0.03, "isotope": "139La", "quadrupole_coupling_size_MHz": 29.7, "highest_NQR_line_MHz": 6.36}, "Cu": {"Vzz_1e21_V_per_m2": -0.87, "asymmetry": 0.98, "isotope": "63Cu", "quadrupole_coupling_size_MHz": 4.64, "highest_NQR_line_MHz": 2.67}, "Al1": {"Vzz_1e21_V_per_m2": 1.69, "asymmetry": 0.21, "isotope": "27Al", "quadrupole_coupling_size_MHz": 5.97, "highest_NQR_line_MHz": 1.78}, "Al2": {"Vzz_1e21_V_per_m2": -0.99, "asymmetry": 0.33, "isotope": "27Al", "quadrupole_coupling_size_MHz": 3.51, "highest_NQR_line_MHz": 1.03}}}, "ground_state": {"method": "r²SCAN", "program": "dft", "energy_above_hull_meV_per_atom": 18, "magnetic_order": "none"}, "notes_on_the_results": {"notes": ["By Löwdin's projections, Cu's d orbitals hold 9.68 electrons, and dxy + dx²−y² − (dxz + dyz)/2 − dz² is 0.00, with z along the axis of Vzz. These counts move charge from anions to cations, so they compare only between sites with like neighbours, and to about 0.03 electron. A positive imbalance makes Vzz more positive, but uneven p orbitals, which aren't counted, often outweigh it.", "At La, Al1 and Al2, a coarser mesh of k-points may change the gradient by up to a quarter, or by 0.04 × 10²¹ V/m² where it is small.", "Where the asymmetry is near 1, Vzz's sign and axis say little."]}, "run_times": {"this_property": ["r²SCAN single point with electric field gradients, 2 runs (8 atoms): 13 s (1,200 k-points) and 19 s (2,560 k-points) on 16 vCPUs (AMD EPYC).", "r²SCAN single point (8 atoms, 540 k-points): 26 s on 4 vCPUs (AMD EPYC).", "Together these used 10 vCPU-minutes."]}}